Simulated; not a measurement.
{"formula": "SrMg2V2O8", "space_group": "I4_1cd", "property": "band gap under pressure", "method": {"name": "r²SCAN, from cells of slightly less and more volume with the shape and atoms relaxed, at 0 K", "program": "dft", "known_error": "In our tests of r²SCAN on nine mostly stiff crystals without moments, the gap's dE/d ln V was on average 1.0 eV from the measured one and its dE/dP 7 meV per GPa, though a soft crystal's error per GPa can be many times that."}, "notes": ["The remaining notes are on the crystal's structure and ground state.", "In our tests on thirteen oxides of pentavalent V, the gap in r²SCAN was from 13% narrower than the measured one to 30% wider, and more often wider."], "structure": {"cell": {"a": 12.23, "c": 8.446}, "sites": [["Sr", "8a", 0, 0, 0], ["Mg", "16b", 0.1662, 0.1688, 0.2825], ["V", "16b", 0.0807, 0.2604, 0.9129], ["O", "16b", 0.001, 0.1723, 0.3165], ["O", "16b", 0.0024, 0.3538, 0.5032], ["O", "16b", 0.157, 0.1821, 0.043], ["O", "16b", 0.16, 0.3305, 0.7763]], "relaxed_in": "r²SCAN", "starting_structure": "a calculated one from the Materials Cloud three-dimensional crystals database, as copied in the data set Massive Atomic Diversity"}, "values": {"gap_slope_with_pressure_meV_per_GPa": 12.4, "gap_slope_with_log_volume_eV": -1.12, "least_direct_gap_slope_with_log_volume_eV": -1.29, "hydrostatic_bulk_modulus_GPa": 90.4}, "ground_state": {"method": "r²SCAN", "program": "dft", "energy_above_hull_meV_per_atom": 0, "band_gap_eV": 3.99, "magnetic_order": "none"}, "notes_on_the_results": {"notes": ["With 2% less and more volume (steps of 0.02 in ln V), and the shape and atoms relaxed, the pressure changes by +1.88 and −1.74 GPa, which is a bulk modulus of 90.4 GPa. Each 1% of volume changes a by 0.31% and c by 0.39%.", "The r²SCAN gap changes by +21 meV when squeezed and by −24 meV when stretched, so dE/d ln V is −1.12 eV and dE/dP is 12.4 meV per GPa.", "The least direct gap changes by +24 meV when squeezed and by −27 meV when stretched, so its dE/d ln V is −1.29 eV and its dE/dP is 14.2 meV per GPa."]}, "run_times": {"this_property": ["r²SCAN relaxation in a fixed cell, 5 runs (52 atoms, 81 k-points): from 46 s (2 steps) to 91 s (5 steps) on 16 vCPUs (AMD EPYC), summing to 5.4 min.", "r²SCAN single point with band energies, 3 runs (52 atoms, 3×3×3 k-mesh, bands at 11 k-points): 17 to 20 s each on 16 vCPUs (AMD EPYC), summing to 57 s.", "Together these used 1.7 vCPU-hours."]}}